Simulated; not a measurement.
{"formula": "TlCuPaS3", "space_group": "Cmcm", "property": "magnetic ground state among collinear orders", "method": {"name": "r²SCAN", "program": "dft", "known_error": "On compounds of Ce, Yb and the actinides in our tests, it told rightly whether a magnet has a net moment or is an antiferromagnet in 29 of 41, and gave moments to 30 of 43 that have no magnetic order. Its competing phases and elements may have used any of our builds. Put on one zero, their energies agreed within 0.13 meV per atom in nine of ten, but about one magnetic run in fifty ended in another state."}, "notes": ["The moments are spins alone, and a site's is that within a sphere whose radius is about 0.4 of its atom's shortest bond.", "The values with spin–orbit coupling rest on a further run, with no atom moved and the spins started along c. All the others leave it out.", "Few compounds of Pa have been made, so a missing competing phase is likelier than usual.", "A partly filled 5f shell has several states in r²SCAN, and a calculation can end in one that is up to 0.1 eV per atom above the lowest, with another gap and another ranking of the magnetic orders.", "The moments on protactinium are the spins alone, without the orbital moment, which opposes the spin and is usually as large or larger. The real moments on protactinium, and their order, may be quite different, or they may vanish.", "The fillings of the 5f orbitals in these states weren't compared, so some of the difference between them may not be a coupling of the spins.", "r²SCAN puts the filled 5f levels of protactinium too high and the empty ones too low, so the real gap may be much wider than r²SCAN's.", "The ground state's two gaps alone don't show whether spin–orbit coupling has inverted the bands.", "With spin–orbit coupling a gap in r²SCAN is usually too narrow, unless the bands are inverted, so it needn't be nearer the real one than the gap without."], "caution": "Some of these results are doubtful; see the notes after them.", "values": {"magnetic_order": "antiferromagnetic", "kind_of_order_is_decided_in_this_method": true, "net_moment_μB_per_formula_unit": 0.0, "site_moments_μB": {"Pa": [0.92, -0.92]}, "with_spin_orbit": {"sizes_of_spin_moments_μB": {"Pa": 0.83}}, "without_it_on_the_same_k_points": {"sizes_of_spin_moments_μB": {"Pa": 0.92}}, "list_of_orders": [{"order": "the ground state's order (spins opposed in all of the Pa–Pa pairs at 3.93 Å, all at 5.19 Å and half at 7.40 Å)", "energy_meV_per_magnetic_atom": -30}, {"order": "spins opposed in all of the Pa–Pa pairs at 3.93 Å, half at 5.19 Å and half at 7.40 Å", "energy_meV_per_magnetic_atom": -28}, {"order": "spins opposed in all of the Pa–Pa pairs at 3.93 Å, none at 5.19 Å and half at 7.40 Å", "energy_meV_per_magnetic_atom": -27}, {"order": "parallel spins", "energy_meV_per_magnetic_atom": 0}]}, "structure": {"cell": {"a": 4.023, "b": 14.009, "c": 10.452}, "sites": [["Tl", "4c", 0, 0.2552, 0.25], ["Cu", "4c", 0, 0.5351, 0.25], ["Pa", "4a", 0, 0, 0], ["S", "4c", 0, 0.9406, 0.25], ["S", "8f", 0, 0.3755, 0.5645]], "relaxed_in": "r²SCAN", "starting_structure": "a calculated one from the Open Quantum Materials Database"}, "ground_state": {"method": "r²SCAN", "program": "dft", "energy_above_hull_meV_per_atom": 0}, "notes_on_the_results": {"notes": ["By their coarse meshes of k-points, the list's energies can be several meV off.", "Spins are opposed in all of the Pa–Pa pairs at 4.02 Å and in all at 5.23 Å. The spins form alternating (112) layers, 3.1 Å apart. The pairs that S bridges at over 140° are Pa–S–Pa at 5.23 Å (145°), all opposed.", "This is the lowest state found from ten collinear starts. The list's distances and energies, per Pa, are from rougher runs with fewer k-points, on the structure relaxed from parallel spins. With the two compared states relaxed and with the full k-points, this state lies 54 meV per Pa below parallel spins. The list leaves out further states, from +0.3 up. In the list, the state at 0 is a metal."]}}